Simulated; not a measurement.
{"formula": "La2GaAlO6", "space_group": "C2/m", "property": "spin–orbit splittings at the band edges", "method": {"name": "r²SCAN with spin–orbit coupling", "program": "dft", "known_error": "In our tests on 11 semiconductors with no atom heavier than tellurium, r²SCAN's split-off energies were typically 5% under the measured ones (in Carrier and Wei, arXiv:cond-mat/0403409), while its gaps are usually too narrow, and its spin splittings have had only one test against measurement (Sakano et al., arXiv:1205.3005)."}, "notes": ["The bands, and so the gap, were made self-consistent with spin–orbit coupling, with no atom moved.", "The crystal has an inversion, which with time reversal keeps every level twofold, so no band's spins are split.", "Coordinates of k are in the reciprocal axes of the conventional cell.", "The remaining notes are on the crystal's structure and ground state.", "The gap in r²SCAN is typically 20 to 30% too narrow, by our tests."], "structure": {"cell": {"a": 9.402, "b": 5.424, "c": 5.46, "beta": 125.44}, "sites": [["La", "4i", 0.2499, 0, 0.747], ["Ga", "2a", 0, 0, 0], ["Al", "2d", 0, 0.5, 0.5], ["O", "4i", 0.2546, 0, 0.1967], ["O", "8j", 0.0304, 0.2542, 0.2853]], "relaxed_in": "r²SCAN", "starting_structure": "a calculated one from the Alexandria database"}, "values": {"r²SCAN_gap_without_the_coupling_eV": 4.39, "r²SCAN_gap_with_the_coupling_eV": 4.39, "valence_top_at": "zone-boundary point k = (0.5, 0.5, −0.5)", "conduction_bottom_at": "Γ", "valence_spin_splitting_meV": 0, "valence_spin_splitting_coefficient_α_eV_Å": 0, "conduction_spin_splitting_meV": 0, "conduction_spin_splitting_coefficient_α_eV_Å": 0}, "ground_state": {"method": "r²SCAN", "program": "dft", "energy_above_hull_meV_per_atom": 4, "magnetic_order": "none"}, "notes_on_the_results": {"notes": ["Without the coupling, neither edge is a threefold level that lies clear of the other bands, so no split-off energy is given.", "The remaining notes are on the crystal's structure and ground state.", "The crystal's relaxation began in space group P2_1/c with 20 atoms in the primitive cell, and ended within 0.03 Å of the higher symmetry of space group C2/m."]}, "run_times": {"this_property": ["r²SCAN+SOC single point with band energies (10 atoms, 72 k-points, with a search for the band edges over many further k-points): 13 s on 16 vCPUs (AMD EPYC)."]}}